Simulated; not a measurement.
{"formula": "RbSrBiCl6", "space_group": "P-31c", "property": "spin–orbit splittings at the band edges", "method": {"name": "r²SCAN with spin–orbit coupling", "program": "dft", "known_error": "In our tests on 11 semiconductors with no atom heavier than tellurium, r²SCAN's split-off energies were typically 5% under the measured ones (in Carrier and Wei, arXiv:cond-mat/0403409), while its gaps are usually too narrow, and its spin splittings have had only one test against measurement (Sakano et al., arXiv:1205.3005)."}, "notes": ["The bands, and so the gap, were made self-consistent with spin–orbit coupling, with no atom moved.", "The crystal has an inversion, which with time reversal keeps every level twofold, so no band's spins are split.", "The remaining notes are on the crystal's structure and ground state.", "Without spin–orbit coupling, the gap in r²SCAN+rVV10 of a compound of Pb, Bi or Po can be far wider than the real one, as it is in PbTe and Bi₂Te₃.", "With spin–orbit coupling a gap in r²SCAN+rVV10 is usually too narrow, so it needn't be nearer the real one than the gap without."], "values": {"r²SCAN_gap_without_the_coupling_eV": 4.77, "r²SCAN_gap_with_the_coupling_eV": 3.52, "valence_top_at": "M", "conduction_bottom_at": "H", "valence_spin_splitting_meV": 0, "valence_spin_splitting_coefficient_α_eV_Å": 0, "conduction_spin_splitting_meV": 0, "conduction_spin_splitting_coefficient_α_eV_Å": 0}, "structure": {"cell": {"a": 7.381, "c": 13.163}, "sites": [["Rb", "2b", 0, 0, 0], ["Sr", "2c", "1/3", "2/3", 0.25], ["Bi", "2d", "2/3", "1/3", 0.25], ["Cl", "12i", 0.0171, 0.3795, 0.632]], "relaxed_in": "r²SCAN+rVV10", "starting_structure": "a calculated one from the Alexandria database"}, "ground_state": {"method": "r²SCAN+rVV10", "program": "dft", "energy_above_hull_meV_per_atom": 54, "magnetic_order": "none"}, "notes_on_the_results": {"notes": ["Without the coupling, neither edge is a threefold level that lies clear of the other bands, so no split-off energy is given."]}, "run_times": {"this_property": ["r²SCAN single point, 2 runs (18 atoms): 28 s (18 k-points) and 41 s (75 k-points) on 4 vCPUs (Intel Xeon).", "r²SCAN single point with band energies, 2 runs (18 atoms, 18 k-points): 15 s (bands at 30 k-points) and 18 s (bands at 25 k-points) on 16 vCPUs (Intel Xeon).", "r²SCAN+SOC single point with band energies (18 atoms, 18 k-points, with a search for the band edges over many further k-points): 18 s on 16 vCPUs (Intel Xeon).", "Together these used 18 vCPU-minutes."]}}